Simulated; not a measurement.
{"formula": "TiFeAs", "space_group": "P4/nmm", "property": "magnetic moments under pressure", "method": {"name": "r²SCAN, from cells of slightly less and more volume with the shape and atoms relaxed, at 0 K", "program": "dft", "known_error": "In our tests of r²SCAN on three strongly magnetic metals, the net moment's fall with pressure was within 12% of the measured one in two of them, but three times too small in YFe₂, and in 29 crystals whose d ln m/d ln V was 1 or more, another meta-GGA found no magnetic order in half, and typically differed by a factor of two in the rest."}, "notes": ["The remaining notes are on the crystal's structure and ground state.", "r²SCAN puts the magnetic metals Cr, Fe and Co too low in energy beside many of their compounds, so one that has been made can seem unstable, most of all where that element is among its competing phases.", "In square sheets of Fe in tetrahedra, r²SCAN gives moments that are too large, and often a gap. Real crystals with such sheets are mostly metals, with smaller moments or, as in FeSe and LiFeAs, no magnetic order.", "r²SCAN can give a metal moments that are too large, or that the real one lacks, and can choose the wrong order."], "values": {"log_moment_slope_with_log_volume": 1.18, "hydrostatic_bulk_modulus_GPa": 149}, "structure": {"origin_choice": 2, "cell": {"a": 3.603, "c": 6.619}, "sites": [["Ti", "2c", 0.25, 0.25, 0.348], ["Fe", "2a", 0.75, 0.25, 0], ["As", "2c", 0.25, 0.25, 0.7379]], "relaxed_in": "r²SCAN", "starting_structure": "a calculated one from the Alexandria database"}, "ground_state": {"method": "r²SCAN", "program": "dft", "energy_above_hull_meV_per_atom": 26, "magnetic_order": "antiferromagnetic"}, "notes_on_the_results": {"notes": ["With 2% less and more volume (steps of 0.02 in ln V), and the shape and atoms relaxed, in the same magnetic order, the pressure changes by +3.11 and −2.83 GPa, which is a bulk modulus of 149 GPa. Each 1% of volume changes a by 0.31% and c by 0.38%.", "The integral of the spin density's size, which is 1.14 μB per atom, changes by −2.30% when squeezed and by +2.40% when stretched, so d ln m/d ln V is 1.18."]}, "run_times": {"this_property": ["r²SCAN relaxation in a fixed cell, 5 runs (12 atoms, 512 k-points, spin-polarised): from 7 s (1 step) to 33 s (4 steps) on 16 vCPUs, summing to 76 s."]}}